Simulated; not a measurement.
{"formula": "CsYMnSe3", "space_group": "Cmcm", "property": "magnetic ground state among collinear orders", "method": {"name": "r²SCAN+rVV10", "program": "dft", "known_error": "On insulators without a U in our tests, it told rightly whether a magnet has a net moment or is an antiferromagnet in 124 of 135, missed measured ordered moments by 0.4 μB on average, and gave an order to 9 of 22 that really have none. Its competing phases and elements may have used any of our builds. Put on one zero, their energies agreed within 0.13 meV per atom in nine of ten, but about one magnetic run in fifty ended in another state."}, "notes": ["The moments are spins alone, and a site's is that within a sphere whose radius is about 0.4 of its atom's shortest bond.", "Without a U, the gap in r²SCAN+rVV10 of a compound with moments on an open d shell can be several times too narrow."], "caution": "Some of these results are doubtful; see the notes after them.", "structure": {"cell": {"a": 4.17, "b": 15.766, "c": 11.017}, "sites": [["Cs", "4c", 0, 0.2601, 0.25], ["Y", "4a", 0, 0, 0], ["Mn", "4c", 0, 0.5404, 0.25], ["Se", "4c", 0, 0.9468, 0.25], ["Se", "8f", 0, 0.3804, 0.5553]], "relaxed_in": "r²SCAN+rVV10", "starting_structure": "a calculated one from the Materials Project"}, "values": {"magnetic_order": "antiferromagnetic", "kind_of_order_is_decided_in_this_method": true, "net_moment_μB_per_formula_unit": 0.0, "site_moments_μB": {"Mn": [4.13, -4.13]}, "list_of_orders": [{"order": "the ground state's order (spins opposed in all of the Mn–Mn pairs at 4.19 Å, none at 5.67 Å and half at 8.15 Å)", "energy_meV_per_magnetic_atom": -66}, {"order": "spins opposed in all of the Mn–Mn pairs at 4.19 Å, half at 5.67 Å and half at 8.15 Å", "energy_meV_per_magnetic_atom": -57}, {"order": "spins opposed in all of the Mn–Mn pairs at 4.19 Å, all at 5.67 Å and half at 8.15 Å", "energy_meV_per_magnetic_atom": -48}, {"order": "spins opposed in none of the Mn–Mn pairs at 4.19 Å, all at 5.67 Å and none at 8.15 Å", "energy_meV_per_magnetic_atom": -36}, {"order": "parallel spins", "energy_meV_per_magnetic_atom": 0}]}, "ground_state": {"method": "r²SCAN+rVV10", "program": "dft", "energy_above_hull_meV_per_atom": 0}, "notes_on_the_results": {"notes": ["By their coarse meshes of k-points, the list's energies can be several meV off.", "Spins are opposed in all of the Mn–Mn pairs at 4.17 Å and in none at 5.65 Å. The spins form alternating (110) layers, 4.0 Å apart.", "This is the lowest state found from nine collinear starts. The list's distances and energies, per Mn, are from rougher runs with fewer k-points, on the structure relaxed from parallel spins. With the two compared states relaxed and with the full k-points, this state lies 68 meV per Mn below parallel spins. The list leaves out further states, from −35 up."]}}